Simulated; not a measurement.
{"formula": "Cu2Cr3HfS8", "space_group": "Pmna", "property": "vacancy", "of": {"defect": "Cr vacancy", "site": ["Cr", "4g", 0.25, 0.748, 0.25], "charge": 0}, "method": {"name": "r²SCAN supercell, relaxed in a fixed cell", "program": "dft", "known_error": "In 25 pure metals the vacancy's energy was 0.3 eV from the measured one on average and up to 1.1 eV off; no alloy or metallic compound was checked, and of magnetic compounds only two oxides, whose O vacancies were 0.3 and 0.9 eV too high."}, "notes": ["It is in a ferromagnetic supercell of 56 atoms that repeats every 10.0 Å.", "In the compound the chemical potential of Cr is at most its element's, and wherever it is lower, the vacancy costs less by as much.", "An element's sites are numbered in the order in which the structure lists them.", "The values leave out spin–orbit coupling.", "The remaining notes are on the crystal's structure and ground state.", "Without a U, r²SCAN can turn an insulating sulfide or selenide with moments into a metal, as r²SCAN did GaV₄S₈ in our tests, though most such metals had no gap in HSE06 either.", "r²SCAN can give a metal moments that are too large, or that the real one lacks, and can choose the wrong order."], "values": {"formation_energy_with_its_atom_put_in_its_element_eV": 4.86, "the_same_with_no_atom_moved_eV": 5.25, "element_as": "antiferromagnetic bcc Cr (space group Im-3m)", "change_of_net_moment_muB": -5.8}, "structure": {"cell": {"a": 7.101, "b": 7.036, "c": 9.983}, "sites": [["Cu", "4h", 0, 0.2369, 0.3737], ["Cr", "2a", 0, 0, 0], ["Cr", "4g", 0.25, 0.748, 0.25], ["Hf", "2d", 0, 0.5, 0], ["S", "4h", 0, 0.0215, 0.7603], ["S", "4h", 0, 0.488, 0.747], ["S", "8i", 0.2429, 0.2387, 0.9916]], "relaxed_in": "r²SCAN", "starting_structure": "a guess, made by putting other elements into another crystal's structure, and relaxing or resizing it with learned potentials"}, "ground_state": {"method": "r²SCAN", "program": "dft", "energy_above_hull_meV_per_atom": 0, "magnetic_order": "ferromagnetic"}, "notes_on_the_results": {"notes": ["Of the sites that DFT relaxed, the cheapest is Cr2.", "Relaxing moves the nearest atoms: 6 S by 0.03 to 0.20 Å outwards.", "A learned potential (PET-OMat) gave DFT its first guesses, and found no other low minimum by pushing the atoms around this vacancy. Also relaxed: Cr1, 0.04 eV higher (its largest move is S's 0.17 Å).", "The remaining notes are on the crystal's structure and ground state.", "The ground state's Fermi level lies about 0.4 eV below a gap of about 0.3 eV, with 2 holes between them for every 28 atoms."]}, "run_times": {"this_property": ["The learned potential PET-OMat, relaxations of a supercell with a vacancy (55 atoms, 2 defect positions): 47 s on 16 vCPUs (AMD EPYC).", "r²SCAN relaxation in a fixed cell, 3 runs (16 k-points, spin-polarised, 4 steps): from 69 s (56 atoms) to 75 s (55 atoms) on 16 vCPUs, summing to 3.6 min.", "r²SCAN single point, 6 runs (spin-polarised): from 14 s (28 atoms, 32 k-points) to 4.6 min (55 atoms, 128 k-points) on 16 vCPUs (AMD EPYC), summing to 10 min.", "Together these used 3.8 vCPU-hours.", "Its runs, timed or not, include those on the perfect crystal, but not any shared ones behind its element's energy."]}}